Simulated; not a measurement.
{"formula": "SnN2F2", "space_group": "Cm", "property": "electric field gradients and quadrupole couplings", "method": {"name": "r²SCAN+rVV10", "program": "dft", "known_error": "In our tests on 74 crystals, 83 quadrupole couplings of various elements lay typically 10% from the measured ones, and within 25% four times in five, though small ones can be far off."}, "notes": ["The gradients are for atoms at rest. Vzz is the tensor's principal value of largest size. A coupling is the size of eQVzz/h, for the isotope's tabulated quadrupole moment Q (Stone, IAEA, INDC(NDS)-0833, 2021). A site's number counts its element's sites in the structure's order.", "Spin–orbit coupling is left out, which can move the gradients at and beside Sn. In our tests it moved some heavy elements' by next to nothing, and Bi's in Bi₂Se₃ by over half.", "The remaining notes are on the crystal's structure and ground state.", "The gap in r²SCAN+rVV10 is typically 20 to 30% too narrow, by our tests."], "values": {"sites": {"Sn": {"Vzz_1e21_V_per_m2": -22.4, "asymmetry": 0.73}, "N1": {"Vzz_1e21_V_per_m2": -11.2, "asymmetry": 0.03, "Vzz_axis": "towards a neighbouring N", "isotope": "14N", "quadrupole_coupling_size_MHz": 5.55, "highest_NQR_line_MHz": 4.2}, "N2": {"Vzz_1e21_V_per_m2": -11.3, "asymmetry": 0.02, "Vzz_axis": "towards a neighbouring N", "isotope": "14N", "quadrupole_coupling_size_MHz": 5.58, "highest_NQR_line_MHz": 4.22}, "F1": {"Vzz_1e21_V_per_m2": 7.55, "asymmetry": 0.22}, "F2": {"Vzz_1e21_V_per_m2": 7.22, "asymmetry": 0.52}}}, "structure": {"cell": {"a": 7.47, "b": 3.851, "c": 7.587, "beta": 118.95}, "sites": [["Sn", "2a", 0, 0, 0], ["N", "2a", 0.0167, 0, 0.5605], ["N", "2a", 0.0981, 0, 0.4734], ["F", "2a", 0.3113, 0, 0.1459], ["F", "2a", 0.5353, 0, 0.8732]], "relaxed_in": "r²SCAN+rVV10", "starting_structure": "a calculated one from the Alexandria database"}, "ground_state": {"method": "r²SCAN+rVV10", "program": "dft", "energy_above_hull_meV_per_atom": 145, "magnetic_order": "none"}, "notes_on_the_results": {"notes": ["By Löwdin's projections, N1's p orbital along the axis of Vzz holds 1.35 electrons, and the two across it 0.99 each on average; N2's p orbital along the axis of Vzz holds 1.35 electrons, and the two across it 0.99 each on average. These counts move charge from anions to cations, so they compare only between sites with like neighbours, and to about 0.03 electron. In our tests such counts followed large changes of a gradient, but not always those of about 10%.", "The remaining notes are on the crystal's structure and ground state.", "The crystal's relaxation began in space group P1 with 5 atoms in the primitive cell, and ended within 0.03 Å of the higher symmetry of space group Cm."]}, "run_times": {"this_property": ["r²SCAN+rVV10 single point with electric field gradients (5 atoms, 450 k-points): 30 s on 4 vCPUs (AMD EPYC).", "r²SCAN+rVV10 single point (5 atoms, 450 k-points): 37 s on 4 vCPUs (AMD EPYC).", "Together these used 4.5 vCPU-minutes."]}}